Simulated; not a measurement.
{"series": "Single impacts of an atom at 5 eV on bare W(110), along the normal, aimed at point 1 of an evenly scattered sequence", "what_changes": "the projectile", "about": "These values are gathered from the members' own records, and the series may have further members that aren't given here. A pair of members is compared in the methods that have both. The methods disagree on it if two put it in opposite orders, each by more than any stated margin, and it's otherwise too close to tell if one is within that margin. Signs are counted likewise. A percentage is null where the mean size is within the margin. Agreement between methods doesn't show that they're right.", "quantities": [{"quantity": "the share of its energy that the projectile takes away, in %", "methods_and_checks": ["Each value is from one trajectory of a neutral atom into a slab at rest, by Born–Oppenheimer dynamics in VASP in the functional that is named. It hasn't been checked against measurements. The periodic cells are small, which can change what leaves and the damage. Such cells were tested against much larger ones with Ar, on a learned potential. Where either cell lost an atom off its top, both lost as many in about 70%. The counts of broken bonds differed by 28% of their mean. Bonds are judged by distance."], "members": [{"member": "H", "note": "In r²SCAN: The H is reflected, and keeps 4.82 eV (96.4% of its energy). Nothing else leaves within 100 fs. No bond is left broken or new. The share leaves out the H's loss to the metal's electrons, which may well be the larger. Its own record lists a doubt.", "r²SCAN": 96.4}, {"member": "O", "note": "Nothing else leaves within 225 fs. No bond is left broken or new. Its own record lists a doubt."}, {"member": "F", "note": "In r²SCAN: The F is reflected, and keeps 1.90 eV (38.1% of its energy). Nothing else leaves within 239 fs. No bond is left broken or new.", "r²SCAN": 38.1}, {"member": "Cl", "note": "In r²SCAN: The Cl stays, and once relaxed lies 1.9 Å above the host's top, bonded to 3 W (2.46 to 2.60 Å). Nothing leaves within 704 fs. Once relaxed, the slab's remaining atoms are within 0.1 Å of their places, and no bond between them is broken or new. Its own record lists a doubt.", "r²SCAN": 0.0}]}, {"quantity": "the projectile's greatest depth beneath the host's highest atom, in Å", "methods_and_checks": ["Each value is from one trajectory of a neutral atom into a slab at rest, by Born–Oppenheimer dynamics in VASP in the functional that is named. It hasn't been checked against measurements."], "members": [{"member": "H", "note": "Its own record lists a doubt.", "r²SCAN": -0.4}, {"member": "O", "note": "Its own record lists a doubt.", "r²SCAN": -1.01}, {"member": "F", "r²SCAN": -1.11}, {"member": "Cl", "note": "Its own record lists a doubt.", "r²SCAN": -1.42}]}, {"quantity": "the greatest kinetic energy of any of the slab's atoms, in eV", "methods_and_checks": ["Each value is from one trajectory of a neutral atom into a slab at rest, by Born–Oppenheimer dynamics in VASP in the functional that is named. It hasn't been checked against measurements."], "members": [{"member": "H", "note": "Its own record lists a doubt.", "r²SCAN": 0.05}, {"member": "O", "note": "Its own record lists a doubt.", "r²SCAN": 1.19}, {"member": "F", "r²SCAN": 1.55}, {"member": "Cl", "note": "Its own record lists a doubt.", "r²SCAN": 2.37}]}, {"quantity": "the potential energy at the step with the greatest force on the projectile, in eV", "methods_and_checks": ["Single points in VASP on structures from one r²SCAN trajectory for each member, counted from the slab at rest and the projectile far away. All the methods share those structures, and what an impact leaves is partly chance, so their agreement doesn't make a jump between members a trend. No such energy has been checked against a measurement."], "members": [{"member": "H", "note": "Its own record lists a doubt.", "r²SCAN": 1.35, "r²SCAN+rVV10": 1.33, "PBEsol": 1.25, "RPBE": 1.66}, {"member": "O", "note": "Its own record lists a doubt.", "r²SCAN": 1.12, "r²SCAN+rVV10": 1.02, "PBEsol": 0.47, "RPBE": 1.83}, {"member": "F", "r²SCAN": 2.43, "r²SCAN+rVV10": 2.32, "PBEsol": 1.88, "RPBE": 3.12}, {"member": "Cl", "note": "Its own record lists a doubt.", "r²SCAN": 2.29, "r²SCAN+rVV10": 2.08, "PBEsol": 1.63, "RPBE": 3.01}], "agreement": {"margin": 0.2, "all methods": {"on_each_member's_sign": {"agree": 4, "disagree": 0}, "on_each_pair's_order": {"agree": 4, "disagree": 0, "too_close_to_tell": 2}}, "r²SCAN+rVV10 against r²SCAN": {"on_each_member's_sign": {"agree": 4, "disagree": 0}, "on_each_pair's_order": {"agree": 5, "disagree": 0, "too_close_to_tell": 1}, "mean_difference": -0.11, "mean_absolute_difference_as_percent_of_the_mean_size": 6.1, "mean_absolute_difference_in_changes_between_members_as_percent_of_their_mean_size": 11.9}, "PBEsol against r²SCAN": {"on_each_member's_sign": {"agree": 4, "disagree": 0}, "on_each_pair's_order": {"agree": 5, "disagree": 0, "too_close_to_tell": 1}, "mean_difference": -0.49, "mean_absolute_difference_as_percent_of_the_mean_size": 27.3, "mean_absolute_difference_in_changes_between_members_as_percent_of_their_mean_size": 36.6}, "RPBE against r²SCAN": {"on_each_member's_sign": {"agree": 4, "disagree": 0}, "on_each_pair's_order": {"agree": 4, "disagree": 0, "too_close_to_tell": 2}, "mean_difference": 0.607, "mean_absolute_difference_as_percent_of_the_mean_size": 33.8, "mean_absolute_difference_in_changes_between_members_as_percent_of_their_mean_size": 25.7}}}]}